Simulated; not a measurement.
{"formula": "CaRuO3", "space_group": "Cmcm", "property": "electric field gradients and quadrupole couplings", "method": {"name": "r²SCAN", "program": "dft", "known_error": "In our tests on 74 crystals, none a known magnet or with a U, 83 quadrupole couplings lay typically 10% from the measured ones, but small ones can be far off, and in four salts with nearly degenerate d orbitals Fe's Mössbauer splittings were mostly 1.6 to 3 times too large."}, "notes": ["The gradients are for atoms at rest. Vzz is the tensor's principal value of largest size. A coupling is the size of eQVzz/h, for the isotope's tabulated quadrupole moment Q (Stone, IAEA, INDC(NDS)-0833, 2021). A site's number counts its element's sites in the structure's order.", "The gradients are those of the magnetic state, whose order, uneven filling of the orbitals or slight distortion can give a site a gradient or an asymmetry that the structure's symmetry forbids. Where it makes a site's atoms differ, the largest is given. An NQR line leaves out the hyperfine field of that order, which would split it.", "The remaining notes are on the crystal's structure and ground state.", "r²SCAN can choose the wrong magnetic order, or give one to a crystal that really has none."], "caution": "Some of these results are doubtful; see the notes after them.", "values": {"sites": {"Ca": {"Vzz_1e21_V_per_m2": 0.191, "asymmetry": 0.67, "isotope": "43Ca", "quadrupole_coupling_size_MHz": 0.189, "highest_NQR_line_MHz": 0.039}, "Ru": {"Vzz_1e21_V_per_m2": 12.9, "asymmetry": 0.05, "isotope": "101Ru", "quadrupole_coupling_size_MHz": 144, "highest_NQR_line_MHz": 43.1}, "O1": {"Vzz_1e21_V_per_m2": 6.96, "asymmetry": 0.59, "Vzz_axis": "along c", "isotope": "17O", "quadrupole_coupling_size_MHz": 4.31, "highest_NQR_line_MHz": 1.22}, "O2": {"Vzz_1e21_V_per_m2": -5.56, "asymmetry": 0.92, "Vzz_axis": "at 86° to its shortest bond (to Ru)", "isotope": "17O", "quadrupole_coupling_size_MHz": 3.44, "highest_NQR_line_MHz": 0.923}}}, "structure": {"cell": {"a": 3.132, "b": 9.772, "c": 7.289}, "sites": [["Ca", "4c", 0, 0.2499, 0.25], ["Ru", "4a", 0, 0, 0], ["O", "4c", 0, 0.929, 0.25], ["O", "8f", 0, 0.3728, 0.5514]], "relaxed_in": "r²SCAN", "starting_structure": "a calculated one from the Alexandria database"}, "ground_state": {"method": "r²SCAN", "program": "dft", "energy_above_hull_meV_per_atom": 0, "magnetic_order": "antiferromagnetic"}, "notes_on_the_results": {"notes": ["By Löwdin's projections, O1's p orbital along the axis of Vzz holds 1.54 electrons, and the two across it 1.70 each on average; O2's p orbital along the axis of Vzz holds 1.73 electrons, and the two across it 1.61 each on average. These counts move charge from anions to cations, so they compare only between sites with like neighbours, and to about 0.03 electron. In our tests an imbalance of under 0.2 electron followed the gradient poorly.", "Where the asymmetry is near 1, Vzz's sign and axis say little.", "The remaining notes are on the crystal's structure and ground state.", "Without a U, the gap in r²SCAN of a compound with moments on an open d shell can be several times too narrow.", "The ground state leaves out spin–orbit coupling, which is strong on Ru, and can change or remove the moments, and with them the order and any gap."]}, "run_times": {"this_property": ["r²SCAN single point with electric field gradients (20 atoms, 180 k-points, spin-polarised): 19 s on 16 vCPUs (AMD EPYC).", "r²SCAN single point (20 atoms, 180 k-points, spin-polarised): 23 s on 16 vCPUs (AMD EPYC).", "Together these used 11 vCPU-minutes."]}}